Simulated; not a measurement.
{"formula": "BaLaPtTe3", "space_group": "Cmcm", "property": "electric field gradients and quadrupole couplings", "method": {"name": "r²SCAN+rVV10", "program": "dft", "known_error": "These runs use's own PAW data, which differ from the ground state's."}, "notes": ["The gradients are for atoms at rest. Vzz is the tensor's principal value of largest size. A coupling is the size of eQVzz/h, for the isotope's tabulated quadrupole moment Q (Stone, IAEA, INDC(NDS)-0833, 2021). A site's number counts its element's sites in the structure's order.", "Spin–orbit coupling is left out, which can move the gradients at and beside Pt and Te. In our tests it moved some heavy elements' by next to nothing, and Bi's in Bi₂Se₃ by over half.", "We haven't compared a gradient at Pt with measurement, so the known error doesn't cover it."], "caution": "Some of these results are doubtful; see the notes after them.", "values": {"sites": {"Ba": {"Vzz_1e21_V_per_m2": -3.14, "asymmetry": 0.03, "isotope": "137Ba", "quadrupole_coupling_size_MHz": 17.9, "highest_NQR_line_MHz": 8.96}, "La": {"Vzz_1e21_V_per_m2": -2.0, "asymmetry": 0.66, "isotope": "139La", "quadrupole_coupling_size_MHz": 9.95, "highest_NQR_line_MHz": 2.03}, "Pt": {"Vzz_1e21_V_per_m2": -12.1, "asymmetry": 0.42, "Vzz_axis": "along c"}, "Te1": {"Vzz_1e21_V_per_m2": 31.0, "asymmetry": 0.77}, "Te2": {"Vzz_1e21_V_per_m2": 27.4, "asymmetry": 0.11}}}, "structure": {"cell": {"a": 4.4, "b": 15.097, "c": 11.698}, "sites": [["Ba", "4c", 0, 0.2519, 0.25], ["La", "4a", 0, 0, 0], ["Pt", "4c", 0, 0.5271, 0.25], ["Te", "4c", 0, 0.9276, 0.25], ["Te", "8f", 0, 0.3546, 0.5701]], "relaxed_in": "r²SCAN+rVV10", "starting_structure": "a calculated one from the Alexandria database"}, "ground_state": {"method": "r²SCAN+rVV10", "program": "dft", "energy_above_hull_meV_per_atom": 121, "magnetic_order": "none"}, "notes_on_the_results": {"notes": ["By Löwdin's projections in the DFT code, Pt's d orbitals hold 9.14 electrons, and dxy + dx²−y² − (dxz + dyz)/2 − dz² is −0.11, with z along the axis of Vzz. These counts move charge from anions to cations, so they compare only between sites with like neighbours, and to about 0.03 electron. A positive imbalance makes Vzz more positive, but uneven p orbitals, which aren't counted, often outweigh it.", "The gradient at Pt is what is left of large parts that cancel.", "At Ba, La, Te1 and Te2, a coarser mesh of k-points may change the gradient by up to a quarter, or by 0.04 × 10²¹ V/m² where it is small."]}, "run_times": {"this_property": ["r²SCAN+rVV10 single point with electric field gradients (12 atoms, 576 k-points): 94 s on 4 vCPUs (Intel Xeon).", "r²SCAN+rVV10 single point with electric field gradients on a coarser k-mesh as a check (12 atoms, 288 k-points): 66 s on 4 vCPUs (Intel Xeon).", "r²SCAN+rVV10 single point (12 atoms, 288 k-points): 30 s on 16 vCPUs (Intel Xeon).", "Together these used 19 vCPU-minutes."]}}